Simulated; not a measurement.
{"material": "monolayer SnO on Nb(100)", "family": "contacts to monolayer semiconductors", "design": {"channel": "SnO", "contact": "Nb", "face": "(100)"}, "system": "monolayer SnO on Nb(100)", "channel": "SnO", "contact": "Nb", "contact_structure": "bcc", "contact_face": "(100)", "method": "One unstrained sheet on a slab of the contact, relaxed in r²SCAN+rVV10 by our DFT code, with 0.1 eV of Gaussian smearing, from a structure that the learned potential PET-MAD had chosen and relaxed. The free sheet's HSE06 band edges, with spin–orbit shifts from r²SCAN in VASP, are placed by the electrostatic potential at the sheet's innermost atoms. The values are the cells' weighted mean.", "check_against_measurements": {"summary": "Against published spectra of 18 monolayers on clean conductors (such as those of Bruix et al.), hole barriers were 0.20 eV off (root mean square, and 0.64 at worst), and the change from one channel to another 0.13 eV off, while three monolayer transistors' electron barriers (Xing et al. and Liu et al.) were 0.16 to 0.63 eV under the calculated ones. The change from one contact to another is much less sure: in those spectra it was 0.23 eV off, no better than predicting no change (0.20), and in devices, mostly of thicker flakes that were calculated as one sheet, it was 0.34 eV off against 0.42, a gain that rests on one laboratory's series, with only 5 of 14 large calculated changes measured at half their size or more. One more measured contact gave no result, as its relaxation didn't settle. A later comparison, with one spectrum each of MoSSe, WSSe, PtTe₂, phosphorene, arsenene and PbI₂ (such as that of Sakano et al.), was worse: their hole barriers were 0.38 eV off (0.73 for phosphorene), and a change of channel 0.41 eV, against 0.73 for predicting none. Beyond those, only the dichalcogenides of Mo and W, PtSe₂, InSe and GaSe were compared. The other properties, the metallic compounds and most of the other contacts weren't.", "properties": {"electron barrier": {"bar": "missed, with an error of 0.23 eV in a change of contact in spectra, against 0.20 for predicting no change, though it met the bar in devices and, over all the spectra, for a change of channel", "least_change_taken_as_resolved": "0.45 eV"}, "hole barrier": {"bar": "missed, with an error of 0.23 eV in a change of contact in spectra, against 0.20 for predicting no change, though it met the bar in devices and, over all the spectra, for a change of channel", "least_change_taken_as_resolved": "0.45 eV"}}, "failed": {"a barrier's change between two contacts, against spectra": "an error in a change of 0.23 eV, against a bar of 0.40 and 0.20 for predicting no change, though it beat that against devices"}}, "limits": "This is an ideal, clean and static contact to an undoped sheet, unlike a metal that is evaporated straight onto one. The free sheet's edges are moved rigidly, which leaves out the contact's screening of the gap and the mixing of their states. Barriers read from transistors can be far lower. Only pure Fe, Co and Ni have spin, and no charge density wave is looked for, though a contact's free top layer can relax into one. The sheet can shift one thin slab's work function by up to about 0.3 eV.", "caution": "Some of these results are doubtful; see the notes after them.", "definitions": "The electron barrier is the sheet's conduction edge less the Fermi level, and the hole barrier the Fermi level less its valence edge. The spacing is between the two facing planes of atoms. The work of separation parts the two without letting either relax.", "free_sheet": {"structure": "litharge type", "lattice_A": [3.755, 3.755], "ionisation_energy_eV": 6.131, "electron_affinity_eV": 2.143}, "values": {"electron_barrier_eV": 2.009, "hole_barrier_eV": 1.979, "work_function_of_slab_underside_eV": 3.639, "vacuum_level_change_on_adding_sheet_eV": 0.531, "rigid_work_of_separation_J_per_m2": 1.938, "spacing_between_outer_planes_A": 2.59}, "cells": [{"contact_thickness": "5 planes", "contact_strains": [-0.0005, -0.0005], "area_A2": 140.99, "weight": 0.5, "values": {"electron_barrier_eV": 2.012, "hole_barrier_eV": 1.976, "work_function_of_slab_underside_eV": 3.63, "vacuum_level_change_on_adding_sheet_eV": 0.542, "rigid_work_of_separation_J_per_m2": 1.904, "spacing_between_outer_planes_A": 2.592}, "largest_force_eV_per_A": 0.033, "structure_from_learned_potential": {"cell_A": [[3.755, 11.265, 0.0], [-11.265, 3.755, 0.0], [0.0, 0.0, 25.568]], "symbols": ["Sn", "Sn", "O", "O", "Sn", "Sn", "O", "O", "Sn", "Sn", "O", "O", "Sn", "Sn", "O", "O", "Sn", "Sn", "O", "O", "Sn", "Sn", "O", "O", "Sn", "Sn", "O", "O", "Sn", "Sn", "O", "O", "Sn", "Sn", "O", "O", "Sn", "Sn", "O", "O", "Nb", "Nb", "Nb", "Nb", "Nb", "Nb", "Nb", "Nb", "Nb", "Nb", "Nb", "Nb", "Nb", "Nb", "Nb", "Nb", "Nb", "Nb", "Nb", "Nb", "Nb", "Nb", "Nb", "Nb", "Nb", "Nb", "Nb", "Nb", "Nb", "Nb", "Nb", "Nb", "Nb", "Nb", "Nb", "Nb", "Nb", "Nb", "Nb", "Nb", "Nb", "Nb", "Nb", "Nb", "Nb", "Nb", "Nb", "Nb", "Nb", "Nb", "Nb", "Nb", "Nb", "Nb", "Nb", "Nb", "Nb", "Nb", "Nb", "Nb", "Nb", "Nb", "Nb", "Nb", "Nb"], "positions_A": [[-4.838, 12.624, 18.31], [-2.899, 14.477, 16.024], [-4.772, 14.566, 17.11], [-2.992, 12.6, 17.1], [-4.746, 16.415, 18.317], [-2.82, 18.239, 16.038], [-4.667, 18.202, 17.082], [-2.806, 16.349, 17.11], [-4.704, 20.07, 18.568], [-3.099, 21.99, 16.18], [-4.504, 22.001, 17.696], [-2.848, 20.039, 17.157], [-1.05, 12.528, 18.3], [0.87, 14.389, 16.03], [-1.023, 14.38, 17.099], [0.836, 12.486, 17.142], [-0.952, 16.321, 18.306], [1.06, 18.222, 16.176], [-0.913, 18.208, 17.145], [0.83, 16.243, 17.066], [-1.019, 20.104, 18.346], [0.773, 21.971, 16.028], [-1.127, 22.003, 17.15], [0.808, 20.177, 17.154], [2.77, 8.913, 18.564], [4.605, 10.802, 16.034], [2.802, 10.767, 17.148], [4.64, 8.951, 17.075], [2.731, 12.592, 18.345], [4.621, 14.671, 16.184], [2.664, 14.42, 17.152], [4.634, 12.702, 17.157], [2.694, 16.276, 18.566], [4.62, 18.211, 14.928], [2.457, 18.21, 17.702], [4.626, 16.074, 17.703], [2.661, 20.142, 18.565], [4.606, 21.778, 16.172], [2.624, 22.013, 17.06], [4.592, 20.381, 17.696], [-6.642, 3.178, 13.197], [-8.667, 5.878, 13.378], [0.035, 0.026, 13.302], [-2.054, 2.591, 13.302], [-3.95, 5.199, 13.376], [-6.05, 7.773, 13.3], [-7.962, 10.427, 13.439], [0.592, 4.505, 13.438], [-1.575, 7.214, 13.438], [-3.481, 9.854, 13.305], [-5.57, 12.419, 13.379], [1.141, 9.381, 13.438], [-0.869, 11.756, 13.379], [-8.962, 3.478, 11.842], [0.308, 2.311, 11.808], [1.424, 11.559, 11.806], [-4.322, 2.879, 11.838], [-6.344, 5.499, 11.841], [-8.369, 8.095, 11.854], [0.867, 6.936, 11.867], [-1.729, 4.905, 11.853], [-3.759, 7.489, 11.804], [-5.774, 10.13, 11.809], [-7.802, 12.719, 11.858], [-1.163, 9.528, 11.855], [-3.187, 12.119, 11.837], [0.0, 0.0, 10.157], [-2.022, 2.6, 10.157], [-0.866, 11.842, 10.157], [-6.643, 3.177, 10.157], [-8.665, 5.777, 10.157], [0.578, 4.621, 10.157], [-1.444, 7.221, 10.157], [-4.044, 5.199, 10.157], [-6.066, 7.799, 10.157], [-8.087, 10.398, 10.157], [1.155, 9.243, 10.157], [-3.466, 9.82, 10.157], [-5.488, 12.42, 10.157], [1.444, 11.554, 8.464], [-4.332, 2.888, 8.464], [-3.177, 12.131, 8.464], [-8.954, 3.466, 8.464], [0.289, 2.311, 8.464], [-1.733, 4.91, 8.464], [-3.755, 7.51, 8.464], [-6.354, 5.488, 8.464], [-8.376, 8.087, 8.464], [0.866, 6.932, 8.464], [-1.155, 9.532, 8.464], [-5.777, 10.109, 8.464], [-7.799, 12.709, 8.464], [-0.866, 11.842, 7.0], [-6.643, 3.177, 7.0], [-5.488, 12.42, 7.0], [0.0, 0.0, 7.0], [-2.022, 2.6, 7.0], [-4.044, 5.199, 7.0], [-6.066, 7.799, 7.0], [-8.665, 5.777, 7.0], [0.578, 4.621, 7.0], [-1.444, 7.221, 7.0], [-3.466, 9.82, 7.0], [-8.087, 10.398, 7.0], [1.155, 9.243, 7.0]]}, "structure_after_dft": {"cell_A": [[3.755, 11.265, 0.0], [-11.265, 3.755, 0.0], [0.0, 0.0, 25.568]], "symbols": ["Sn", "Sn", "O", "O", "Sn", "Sn", "O", "O", "Sn", "Sn", "O", "O", "Sn", "Sn", "O", "O", "Sn", "Sn", "O", "O", "Sn", "Sn", "O", "O", "Sn", "Sn", "O", "O", "Sn", "Sn", "O", "O", "Sn", "Sn", "O", "O", "Sn", "Sn", "O", "O", "Nb", "Nb", "Nb", "Nb", "Nb", "Nb", "Nb", "Nb", "Nb", "Nb", "Nb", "Nb", "Nb", "Nb", "Nb", "Nb", "Nb", "Nb", "Nb", "Nb", "Nb", "Nb", "Nb", "Nb", "Nb", "Nb", "Nb", "Nb", "Nb", "Nb", "Nb", "Nb", "Nb", "Nb", "Nb", "Nb", "Nb", "Nb", "Nb", "Nb", "Nb", "Nb", "Nb", "Nb", "Nb", "Nb", "Nb", "Nb", "Nb", "Nb", "Nb", "Nb", "Nb", "Nb", "Nb", "Nb", "Nb", "Nb", "Nb", "Nb", "Nb", "Nb", "Nb", "Nb", "Nb"], "positions_A": [[-4.838, 12.595, 18.285], [-2.899, 14.475, 16.029], [-4.778, 14.569, 17.113], [-2.994, 12.59, 17.109], [-4.775, 16.411, 18.292], [-2.855, 18.217, 15.987], [-4.685, 18.161, 17.048], [-2.802, 16.351, 17.115], [-4.7, 20.085, 18.524], [-3.095, 21.988, 16.127], [-4.503, 22.012, 17.66], [-2.879, 20.029, 17.106], [-1.02, 12.53, 18.281], [0.848, 14.429, 15.983], [-1.017, 14.378, 17.111], [0.855, 12.503, 17.083], [-0.957, 16.349, 18.288], [1.052, 18.226, 16.131], [-0.931, 18.226, 17.094], [0.792, 16.26, 17.044], [-1.025, 20.106, 18.281], [0.808, 21.988, 15.983], [-1.114, 21.984, 17.091], [0.832, 20.184, 17.116], [2.755, 8.916, 18.526], [4.618, 10.766, 15.988], [2.81, 10.738, 17.115], [4.677, 8.932, 17.041], [2.729, 12.596, 18.282], [4.616, 14.664, 16.132], [2.655, 14.45, 17.109], [4.612, 12.686, 17.103], [2.71, 16.274, 18.526], [4.61, 18.207, 14.918], [2.457, 18.202, 17.669], [4.638, 16.075, 17.664], [2.656, 20.13, 18.528], [4.609, 21.782, 16.127], [2.644, 22.046, 17.037], [4.582, 20.379, 17.665], [-6.646, 3.176, 13.178], [-8.565, 6.015, 13.367], [-0.054, 0.058, 13.282], [-1.968, 2.56, 13.287], [-3.796, 5.093, 13.37], [-6.009, 7.851, 13.281], [-7.947, 10.422, 13.43], [0.598, 4.479, 13.431], [-1.61, 7.207, 13.439], [-3.506, 9.768, 13.287], [-5.734, 12.515, 13.365], [1.139, 9.409, 13.439], [-0.968, 11.584, 13.37], [-8.951, 3.503, 11.853], [0.336, 2.308, 11.784], [1.4, 11.563, 11.783], [-4.335, 2.851, 11.855], [-6.318, 5.485, 11.855], [-8.35, 8.104, 11.855], [0.867, 6.934, 11.867], [-1.716, 4.887, 11.853], [-3.761, 7.465, 11.781], [-5.771, 10.155, 11.786], [-7.816, 12.736, 11.853], [-1.179, 9.514, 11.851], [-3.215, 12.134, 11.853], [0.0, 0.0, 10.168], [-2.022, 2.6, 10.168], [-0.866, 11.842, 10.168], [-6.643, 3.177, 10.168], [-8.665, 5.777, 10.168], [0.578, 4.621, 10.168], [-1.444, 7.221, 10.168], [-4.044, 5.199, 10.168], [-6.066, 7.799, 10.168], [-8.087, 10.398, 10.168], [1.155, 9.243, 10.168], [-3.466, 9.82, 10.168], [-5.488, 12.42, 10.168], [1.444, 11.554, 8.496], [-4.332, 2.888, 8.496], [-3.177, 12.131, 8.496], [-8.954, 3.466, 8.496], [0.289, 2.311, 8.496], [-1.733, 4.91, 8.496], [-3.755, 7.51, 8.496], [-6.354, 5.488, 8.496], [-8.376, 8.087, 8.496], [0.866, 6.932, 8.496], [-1.155, 9.532, 8.496], [-5.777, 10.109, 8.496], [-7.799, 12.709, 8.496], [-0.866, 11.842, 7.071], [-6.643, 3.177, 7.071], [-5.488, 12.42, 7.071], [0.0, 0.0, 7.071], [-2.022, 2.6, 7.071], [-4.044, 5.199, 7.071], [-6.066, 7.799, 7.071], [-8.665, 5.777, 7.071], [0.578, 4.621, 7.071], [-1.444, 7.221, 7.071], [-3.466, 9.82, 7.071], [-8.087, 10.398, 7.071], [1.155, 9.243, 7.071]]}}, {"contact_thickness": "6 planes", "contact_strains": [-0.0005, -0.0005], "area_A2": 140.99, "weight": 0.5, "values": {"electron_barrier_eV": 2.006, "hole_barrier_eV": 1.982, "work_function_of_slab_underside_eV": 3.647, "vacuum_level_change_on_adding_sheet_eV": 0.52, "rigid_work_of_separation_J_per_m2": 1.972, "spacing_between_outer_planes_A": 2.588}, "largest_force_eV_per_A": 0.037, "structure_from_learned_potential": {"cell_A": [[3.755, 11.265, 0.0], [-11.265, 3.755, 0.0], [0.0, 0.0, 27.247]], "symbols": ["Sn", "Sn", "O", "O", "Sn", "Sn", "O", "O", "Sn", "Sn", "O", "O", "Sn", "Sn", "O", "O", "Sn", "Sn", "O", "O", "Sn", "Sn", "O", "O", "Sn", "Sn", "O", "O", "Sn", "Sn", "O", "O", "Sn", "Sn", "O", "O", "Sn", "Sn", "O", "O", "Nb", "Nb", "Nb", "Nb", "Nb", "Nb", "Nb", "Nb", "Nb", "Nb", "Nb", "Nb", "Nb", "Nb", "Nb", "Nb", "Nb", "Nb", "Nb", "Nb", "Nb", "Nb", "Nb", "Nb", "Nb", "Nb", "Nb", "Nb", "Nb", "Nb", "Nb", "Nb", "Nb", "Nb", "Nb", "Nb", "Nb", "Nb", "Nb", "Nb", "Nb", "Nb", "Nb", "Nb", "Nb", "Nb", "Nb", "Nb", "Nb", "Nb", "Nb", "Nb", "Nb", "Nb", "Nb", "Nb", "Nb", "Nb", "Nb", "Nb", "Nb", "Nb", "Nb", "Nb", "Nb", "Nb", "Nb", "Nb", "Nb", "Nb", "Nb", "Nb", "Nb", "Nb", "Nb", "Nb", "Nb", "Nb"], "positions_A": [[-8.974, 4.246, 20.235], [-7.365, 6.162, 17.851], [-8.773, 6.176, 19.362], [-7.119, 4.21, 18.829], [-9.003, 8.103, 20.243], [-7.17, 9.993, 17.714], [-8.974, 9.953, 18.833], [-7.132, 8.141, 18.75], [-9.05, 11.78, 20.025], [-7.148, 13.844, 17.858], [-9.109, 13.607, 18.825], [-7.145, 11.886, 18.846], [-5.294, 4.283, 20.03], [-3.493, 6.137, 17.704], [-5.397, 6.175, 18.816], [-3.468, 4.349, 18.839], [-5.348, 8.056, 19.984], [-3.402, 9.914, 17.71], [-5.282, 10.001, 18.789], [-3.502, 8.028, 18.776], [-5.258, 11.841, 20.006], [-3.325, 13.66, 17.728], [-5.177, 13.622, 18.766], [-3.311, 11.775, 18.81], [-1.56, 0.449, 20.238], [0.291, 2.353, 16.59], [-1.809, 2.384, 19.379], [0.365, 0.254, 19.35], [-1.607, 4.315, 20.247], [0.34, 5.939, 17.849], [-1.642, 6.177, 18.737], [0.326, 4.555, 19.385], [-1.562, 7.954, 19.982], [0.354, 9.829, 17.72], [-1.536, 9.811, 18.796], [0.322, 7.919, 18.815], [-1.464, 11.748, 20.01], [0.535, 13.654, 17.866], [-1.429, 13.639, 18.854], [0.319, 11.674, 18.77], [-6.621, 3.148, 14.977], [-8.521, 5.798, 15.13], [0.026, -0.1, 15.114], [-2.164, 2.608, 15.121], [-4.034, 5.241, 15.0], [-6.169, 7.802, 15.062], [-8.045, 10.408, 14.995], [0.585, 4.8, 15.129], [-1.47, 7.105, 15.062], [-3.48, 9.823, 14.882], [-5.5, 12.532, 15.064], [1.121, 9.251, 14.979], [-0.757, 11.835, 15.064], [-8.943, 3.474, 13.513], [0.295, 2.32, 13.521], [1.45, 11.553, 13.511], [-4.337, 2.869, 13.461], [-6.344, 5.508, 13.468], [-8.379, 8.093, 13.513], [0.847, 6.946, 13.461], [-1.732, 4.907, 13.509], [-3.769, 7.497, 13.492], [-5.789, 10.125, 13.497], [-7.779, 12.708, 13.472], [-1.149, 9.521, 13.503], [-3.166, 12.14, 13.505], [0.0, 0.0, 11.86], [-2.022, 2.6, 11.86], [-0.866, 11.842, 11.86], [-6.643, 3.177, 11.86], [-8.665, 5.777, 11.86], [0.578, 4.621, 11.86], [-1.444, 7.221, 11.86], [-4.044, 5.199, 11.86], [-6.066, 7.799, 11.86], [-8.087, 10.398, 11.86], [1.155, 9.243, 11.86], [-3.466, 9.82, 11.86], [-5.488, 12.42, 11.86], [1.444, 11.554, 10.128], [-4.332, 2.888, 10.128], [-3.177, 12.131, 10.128], [-8.954, 3.466, 10.128], [0.289, 2.311, 10.128], [-1.733, 4.91, 10.128], [-3.755, 7.51, 10.128], [-6.354, 5.488, 10.128], [-8.376, 8.087, 10.128], [0.866, 6.932, 10.128], [-1.155, 9.532, 10.128], [-5.777, 10.109, 10.128], [-7.799, 12.709, 10.128], [-0.866, 11.842, 8.476], [-6.643, 3.177, 8.476], [-5.488, 12.42, 8.476], [0.0, 0.0, 8.476], [-2.022, 2.6, 8.476], [-4.044, 5.199, 8.476], [-6.066, 7.799, 8.476], [-8.665, 5.777, 8.476], [0.578, 4.621, 8.476], [-1.444, 7.221, 8.476], [-3.466, 9.82, 8.476], [-8.087, 10.398, 8.476], [1.155, 9.243, 8.476], [-3.177, 12.131, 7.0], [-8.954, 3.466, 7.0], [-7.799, 12.709, 7.0], [1.444, 11.554, 7.0], [-4.332, 2.888, 7.0], [-6.354, 5.488, 7.0], [-8.376, 8.087, 7.0], [0.289, 2.311, 7.0], [-1.733, 4.91, 7.0], [-3.755, 7.51, 7.0], [-5.777, 10.109, 7.0], [0.866, 6.932, 7.0], [-1.155, 9.532, 7.0]]}, "structure_after_dft": {"cell_A": [[3.755, 11.265, 0.0], [-11.265, 3.755, 0.0], [0.0, 0.0, 27.247]], "symbols": ["Sn", "Sn", "O", "O", "Sn", "Sn", "O", "O", "Sn", "Sn", "O", "O", "Sn", "Sn", "O", "O", "Sn", "Sn", "O", "O", "Sn", "Sn", "O", "O", "Sn", "Sn", "O", "O", "Sn", "Sn", "O", "O", "Sn", "Sn", "O", "O", "Sn", "Sn", "O", "O", "Nb", "Nb", "Nb", "Nb", "Nb", "Nb", "Nb", "Nb", "Nb", "Nb", "Nb", "Nb", "Nb", "Nb", "Nb", "Nb", "Nb", "Nb", "Nb", "Nb", "Nb", "Nb", "Nb", "Nb", "Nb", "Nb", "Nb", "Nb", "Nb", "Nb", "Nb", "Nb", "Nb", "Nb", "Nb", "Nb", "Nb", "Nb", "Nb", "Nb", "Nb", "Nb", "Nb", "Nb", "Nb", "Nb", "Nb", "Nb", "Nb", "Nb", "Nb", "Nb", "Nb", "Nb", "Nb", "Nb", "Nb", "Nb", "Nb", "Nb", "Nb", "Nb", "Nb", "Nb", "Nb", "Nb", "Nb", "Nb", "Nb", "Nb", "Nb", "Nb", "Nb", "Nb", "Nb", "Nb", "Nb", "Nb"], "positions_A": [[-8.962, 4.274, 20.21], [-7.367, 6.165, 17.807], [-8.772, 6.198, 19.338], [-7.155, 4.214, 18.814], [-9.019, 8.11, 20.228], [-7.173, 9.97, 17.681], [-8.957, 9.928, 18.85], [-7.086, 8.123, 18.708], [-9.046, 11.805, 19.982], [-7.143, 13.854, 17.813], [-9.11, 13.661, 18.789], [-7.166, 11.886, 18.807], [-5.291, 4.297, 19.987], [-3.442, 6.146, 17.676], [-5.375, 6.152, 18.76], [-3.422, 4.365, 18.836], [-5.344, 8.033, 19.953], [-3.398, 9.916, 17.708], [-5.287, 10.016, 18.783], [-3.5, 8.025, 18.781], [-5.275, 11.847, 19.974], [-3.35, 13.672, 17.683], [-5.185, 13.588, 18.725], [-3.296, 11.787, 18.793], [-1.537, 0.449, 20.207], [0.292, 2.362, 16.566], [-1.801, 2.375, 19.358], [0.388, 0.256, 19.331], [-1.6, 4.299, 20.229], [0.362, 5.946, 17.82], [-1.605, 6.223, 18.722], [0.322, 4.551, 19.366], [-1.522, 7.968, 19.961], [0.347, 9.878, 17.674], [-1.526, 9.81, 18.792], [0.361, 7.947, 18.765], [-1.468, 11.786, 19.983], [0.54, 13.674, 17.829], [-1.438, 13.682, 18.816], [0.274, 11.703, 18.735], [-6.547, 3.231, 14.963], [-8.498, 5.756, 15.122], [-0.002, -0.106, 15.099], [-2.19, 2.623, 15.122], [-4.042, 5.132, 15.009], [-6.339, 7.866, 15.052], [-8.162, 10.441, 14.999], [0.614, 4.848, 15.143], [-1.549, 6.956, 15.059], [-3.5, 9.819, 14.856], [-5.46, 12.625, 15.04], [1.187, 9.18, 14.976], [-0.643, 11.745, 15.046], [-8.932, 3.482, 13.492], [0.297, 2.316, 13.485], [1.462, 11.532, 13.488], [-4.332, 2.847, 13.424], [-6.341, 5.516, 13.441], [-8.4, 8.102, 13.484], [0.83, 6.945, 13.421], [-1.747, 4.887, 13.481], [-3.798, 7.507, 13.493], [-5.788, 10.143, 13.48], [-7.77, 12.711, 13.443], [-1.168, 9.494, 13.498], [-3.148, 12.128, 13.496], [0.0, 0.0, 11.874], [-2.022, 2.6, 11.874], [-0.866, 11.842, 11.874], [-6.643, 3.177, 11.874], [-8.665, 5.777, 11.874], [0.578, 4.621, 11.874], [-1.444, 7.221, 11.874], [-4.044, 5.199, 11.874], [-6.066, 7.799, 11.874], [-8.087, 10.398, 11.874], [1.155, 9.243, 11.874], [-3.466, 9.82, 11.874], [-5.488, 12.42, 11.874], [1.444, 11.554, 10.135], [-4.332, 2.888, 10.135], [-3.177, 12.131, 10.135], [-8.954, 3.466, 10.135], [0.289, 2.311, 10.135], [-1.733, 4.91, 10.135], [-3.755, 7.51, 10.135], [-6.354, 5.488, 10.135], [-8.376, 8.087, 10.135], [0.866, 6.932, 10.135], [-1.155, 9.532, 10.135], [-5.777, 10.109, 10.135], [-7.799, 12.709, 10.135], [-0.866, 11.842, 8.508], [-6.643, 3.177, 8.508], [-5.488, 12.42, 8.508], [0.0, 0.0, 8.508], [-2.022, 2.6, 8.508], [-4.044, 5.199, 8.508], [-6.066, 7.799, 8.508], [-8.665, 5.777, 8.508], [0.578, 4.621, 8.508], [-1.444, 7.221, 8.508], [-3.466, 9.82, 8.508], [-8.087, 10.398, 8.508], [1.155, 9.243, 8.508], [-3.177, 12.131, 7.055], [-8.954, 3.466, 7.055], [-7.799, 12.709, 7.055], [1.444, 11.554, 7.055], [-4.332, 2.888, 7.055], [-6.354, 5.488, 7.055], [-8.376, 8.087, 7.055], [0.289, 2.311, 7.055], [-1.733, 4.91, 7.055], [-3.755, 7.51, 7.055], [-5.777, 10.109, 7.055], [0.866, 6.932, 7.055], [-1.155, 9.532, 7.055]]}}], "notes_on_the_results": {"notes": ["in the first cell, the atoms of the sheet's lowest plane lie from 1.57 to 2.78 Å over the contact's top plane, and the barriers are means over places that differ by up to 0.75 eV", "in the second cell, the atoms of the sheet's lowest plane lie from 1.53 to 2.79 Å over the contact's top plane, and the barriers are means over places that differ by up to 0.73 eV", "a bond in the sheet has changed by over 10%, so the barriers only say where the free sheet's edges would lie"]}, "run_times": ["starting structure from the learned potential PET-MAD, 2 runs (105 to 118 atoms): 94 to 96 s each on 16 vCPUs (AMD EPYC).", "r²SCAN+rVV10 relaxation in our DFT code, 2 runs (105 to 118 atoms): 513 to 538 s each on 60 vCPUs (AMD EPYC).", "r²SCAN+rVV10 single point in our DFT code, 2 runs (105 to 118 atoms): 162 to 228 s each on 60 vCPUs (AMD EPYC).", "r²SCAN+rVV10 single points on the whole and its two parts in our DFT code, 2 runs (105 to 118 atoms): 211 to 222 s each on 60 vCPUs (AMD EPYC)."]}